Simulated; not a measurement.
{"formula": "Bi3OsO7", "space_group": "P2_1", "property": "Mössbauer parameters", "of": {"nucleus": "189Os"}, "method": {"name": "r²SCAN", "program": "dft", "known_error": "These runs use the DFT code's usual PAW data, as the ground state did."}, "notes": ["The parameters are for atoms at rest. Velocities are for the γ ray of 36.2 keV. The coupling is eQVzz, for the ground level's tabulated quadrupole moment Q of +860 mb (Stone, IAEA, INDC(NDS)-0833, 2021).", "The hyperfine field rests on the calculated magnetic order, leaves out its orbital and dipolar parts, which can be as large, and isn't given as a value. It has hardly been tested at this nucleus, and may be several times off.", "The isomer shift is against a source of ¹⁸⁹Ir, from the density at the nucleus by a straight line that is fitted to the measured shifts of 5 sites. So few sites, none of them in an alloy, make the known error itself unsure, and three of them are complex ions, which we calculated in salts of our own choice. We haven't compared this nucleus's calculated couplings with measured ones.", "Spin–orbit coupling is left out, which can move the gradients at and beside Bi and Os. In our tests it moved some heavy elements' by next to nothing, and Bi's in Bi₂Se₃ by over half.", "The gradients are those of the magnetic state, whose order, uneven filling of the orbitals or slight distortion can give a site a gradient or an asymmetry that the structure's symmetry forbids.", "The gradient at Os depends on how its open d shell is filled, which spin–orbit coupling, left out here, can change. In our tests on four salts of Fe with nearly degenerate d orbitals, the splittings were mostly 1.6 to 3 times too large.", "The remaining notes are on the crystal's structure and ground state.", "With spin–orbit coupling a gap in r²SCAN is usually too narrow, so it needn't be nearer the real one than the gap without.", "The magnetic orders were compared without spin–orbit coupling, which is strong on Os, and can change which is lowest.", "r²SCAN can choose the wrong magnetic order, or give one to a crystal that really has none."], "caution": "The crystal's structure or ground state is in some doubt; see the notes after the results.", "structure": {"cell": {"a": 6.648, "b": 7.535, "c": 6.67, "beta": 107.87}, "sites": [["Bi", "2a", 0.0006, 0, 0.0201], ["Bi", "2a", 0.4644, 0.2436, 0.9533], ["Bi", "2a", 0.4797, 0.9945, 0.4927], ["Os", "2a", 0.0014, 0.7418, 0.5011], ["O", "2a", 0.0208, 0.7795, 0.7937], ["O", "2a", 0.0469, 0.9918, 0.4538], ["O", "2a", 0.0673, 0.2064, 0.8087], ["O", "2a", 0.3049, 0.7077, 0.5677], ["O", "2a", 0.315, 0.2759, 0.5841], ["O", "2a", 0.3599, 0.9789, 0.1298], ["O", "2a", 0.3628, 0.5359, 0.1473]], "relaxed_in": "r²SCAN", "starting_structure": "a calculated one from the Alexandria database"}, "values": {"sites": {"Os": {"isomer_shift_mm_per_s": 0.19, "quadrupole_coupling_mm_per_s": -4.58, "Vzz_1e21_V_per_m2": -6.44, "asymmetry": 0.25, "Vzz_axis": "at 21° to its shortest bond (to O)", "contact_hyperfine_field_T": null}}}, "ground_state": {"method": "r²SCAN", "program": "dft", "energy_above_hull_meV_per_atom": 16, "magnetic_order": "antiferromagnetic"}, "notes_on_the_results": {"notes": ["At Os the calculation gives a contact hyperfine field of size 93.6 T.", "By Löwdin's projections in the DFT code, Os's d orbitals hold 5.74 electrons, and dxy + dx²−y² − (dxz + dyz)/2 − dz² is −0.01, with z along the axis of Vzz. These counts move charge from anions to cations, so they compare only between sites with like neighbours, and to about 0.03 electron. A positive imbalance makes Vzz more positive, but uneven p orbitals, which aren't counted, often outweigh it.", "The remaining notes are on the crystal's structure and ground state.", "The crystal's relaxation began in space group C222_1 with 22 atoms in the primitive cell, and didn't keep that symmetry.", "The ground state's band edges weren't searched for again with spin–orbit coupling, so its gap with that may be too wide.", "Without a U, the gap in r²SCAN of a compound with moments on an open d shell can be several times too narrow."]}, "run_times": {"this_property": ["r²SCAN single point with electric field gradients (44 atoms, 75 k-points, spin-polarised): 3.5 min on 16 vCPUs (Intel Xeon).", "r²SCAN single point (44 atoms, 75 k-points, spin-polarised): 4.9 min on 16 vCPUs (Intel Xeon).", "Together these used 2.2 vCPU-hours."]}}